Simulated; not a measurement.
{"formula": "K3PaU2Te6", "space_group": "C2/m", "property": "relaxed structure and formation energy", "method": {"name": "r²SCAN+rVV10", "program": "dft", "known_error": "On compounds of Pa to Cm in our tests, with or without rVV10, it missed over 50 measured formation enthalpies by 0.07 to 0.08 eV per atom and 147 volumes by 2.2% on average. Its competing phases and elements may have used any of our builds. Put on one zero, their energies agreed within 0.13 meV per atom in nine of ten, but about one magnetic run in fifty ended in another state."}, "notes": ["A learned potential took the relaxation's first steps, and DFT finished it. No distortion of lower symmetry was looked for, except any that an order of spins or orbitals brings, so the crystal may be unstable against one.", "The values with spin–orbit coupling rest on a further run, with no atom moved and the spins started along c. All the others leave it out. With Pa to Cm we haven't tested the coupling's effect on the formation energy against measurement, and it can differ much between functionals and between programs.", "The hull is built from a list of measured and predicted phases of these elements, in the same method. Most of those were relaxed by a learned potential and then loosely by DFT, which in a few left the potential's cell as it was.", "In our tests the cohesive energies of Th to Cm missed by up to 1 eV per atom.", "The states at the Fermi level are averaged over about 0.1 eV.", "A label such as K1 counts that element's sites, in the structure's order.", "The formation energy is relative to bcc K, tetragonal Pa, α-U and trigonal Te.", "Our list of phases has no other structure of this formula, so none was compared.", "Few compounds of Pa have been made, so a missing competing phase is likelier than usual.", "A partly filled 5f shell has several states in r²SCAN, and a calculation can end in one that is up to 0.1 eV per atom above the lowest, with another gap and another ranking of the magnetic orders. In our tests, r²SCAN's volumes for metals with moments on uranium, plutonium or americium ran from 6% too small to 15% too large.", "The moments on protactinium and uranium are the spins alone, without the orbital moment, which opposes the spin and is usually as large or larger. The real moments on protactinium and uranium, and their order, may be quite different, and in many such metals they vanish.", "Protactinium and uranium have no stable isotopes, so this crystal is radioactive.", "DFT can miss strong correlation in the 5f bands of protactinium and uranium, so the real states at the Fermi level may be quite different.", "r²SCAN+rVV10 can give a metal moments that are too large, or that the real one lacks, and can choose the wrong order."], "caution": "Some of these results are doubtful; see the notes after them.", "values": {"formation_energy_eV_per_atom": -1.211, "energy_above_hull_meV_per_atom": 10, "cohesive_energy_eV_per_atom": 4.27, "band_gap_eV": 0.0, "states_at_fermi_level_per_eV_per_atom": 0.29, "unenhanced_sommerfeld_coefficient_mJ_per_K2_per_mol_of_atoms": 0.67, "density_g_per_cm3": 6.12, "volume_Å3_per_atom": 35.95, "magnetic_order": "antiferromagnetic", "kind_of_order_is_decided_in_this_method": false, "net_moment_μB_per_formula_unit": 0.0, "formation_energy_with_spin_orbit_eV_per_atom": -1.188, "band_gap_with_spin_orbit_eV": 0.0, "states_at_fermi_level_with_spin_orbit_per_eV_per_atom": 0.35, "dimensions_of_bonding": 3, "is_polar": false, "nearest_neighbours_Å": {"Pa–Te": 3.14, "U–Te": 3.17, "K–Te": 3.46}, "neighbours": {"K1": "6 Te (4 at 3.47 and 2 at 3.49 Å) [KTe₆ octahedron, angles 80 to 100°]", "K2": "6 Te (2 at 3.46, 2 at 3.47 and 2 at 3.48 Å) [KTe₆ octahedron, angles 80 to 100°]", "Pa": "6 Te at 3.14 Å [PaTe₆ octahedron]", "U": "6 Te (4 at 3.17 and 2 at 3.18 Å) [UTe₆ octahedron]", "Te1": "1 Pa at 3.14 Å, 2 U at 3.17 Å and 3 K (2 at 3.47 and 1 at 3.49 Å)", "Te2": "1 Pa at 3.14 Å, 2 U at 3.17 and 3.18 Å and 3 K (1 at 3.46, 1 at 3.47 and 1 at 3.48 Å)"}, "lowest_mixture_of_other_formulas": [{"formula": "KUTe2", "space_group": "R-3m", "share_of_atoms": 0.667, "formation_energy_eV_per_atom": -1.249, "structure_is_from": "Alexandria"}, {"formula": "K2PaTe3", "space_group": "C2/m", "share_of_atoms": 0.25, "formation_energy_eV_per_atom": -1.274, "structure_is_by_analogy": true}, {"formula": "Pa7Te12", "space_group": "P-6", "share_of_atoms": 0.062, "formation_energy_eV_per_atom": -1.039, "structure_is_by_analogy": true}, {"formula": "Pa7Te", "space_group": "Fm-3m", "share_of_atoms": 0.022, "formation_energy_eV_per_atom": -0.245, "structure_is_from": "Alexandria"}], "energy_above_that_mixture_meV_per_atom": 10}, "structure": {"cell": {"a": 7.751, "b": 13.521, "c": 8.64, "beta": 107.63}, "sites": [["K", "2a", 0, 0, 0], ["K", "4g", 0, 0.332, 0], ["Pa", "2d", 0, 0.5, 0.5], ["U", "4h", 0, 0.1655, 0.5], ["Te", "4i", 0.2434, 0, 0.7205], ["Te", "8j", 0.2378, 0.3346, 0.719]], "relaxed_in": "r²SCAN+rVV10", "before_relaxation": {"source": "a calculated one from the Alexandria database", "space_group": "C2/m", "cell": {"a": 7.688, "b": 13.316, "c": 8.812, "beta": 106.9}, "sites": [["K", "2a", 0, 0, 0], ["K", "4g", 0, 0.3329, 0], ["Pa", "2d", 0, 0.5, 0.5], ["U", "4h", 0, 0.1667, 0.5], ["Te", "4i", 0.2403, 0, 0.7145], ["Te", "8j", 0.2371, 0.3344, 0.7146]]}}, "notes_on_the_results": {"notes": ["Through its 6 Te, Pa shares edges with 6 U. Through its 6 Te, U shares edges with 3 Pa and 3 U. That count leaves out K.", "The magnetic order is undecided, since the lowest states are too close to rank with confidence."]}, "run_times": {"relaxation_and_ground_state": ["The learned potential PET-OMat, first guess at the structure, which DFT may not use (12 atoms): 6 s on 4 vCPUs (AMD EPYC).", "r²SCAN+rVV10 single point (12 atoms, 3×3×3 k-mesh, spin-polarised): 2.4 min on 4 vCPUs (Intel Xeon).", "r²SCAN+rVV10 single point, 15 runs (spin-polarised, light settings): from 48 s (12 atoms, 96 k-points) to 17 min (24 atoms, 50 k-points) on 16 vCPUs, summing to 63 min.", "r²SCAN+rVV10 relaxation, 5 runs (spin-polarised): from 4.9 min (12 atoms, 100 k-points, 4 steps) to 22 min (24 atoms, 120 k-points, 4 steps) on 16 vCPUs (Intel Xeon), summing to 56 min.", "r²SCAN+rVV10 single point, 3 runs (light settings): from 8 s (12 atoms, 100 k-points) to 89 s (24 atoms, 48 k-points, spin-polarised) on 16 vCPUs, summing to 3.1 min.", "r²SCAN+rVV10 single point with band energies (24 atoms, 120 k-points, bands at 119 k-points, spin-polarised): 35 min on 16 vCPUs (Intel Xeon).", "r²SCAN+rVV10 single point with density of states (24 atoms, 30 k-points, 240-point k-mesh for the density of states, spin-polarised): 13 min on 16 vCPUs (Intel Xeon).", "r²SCAN+rVV10+SOC single point with density of states (24 atoms, 30 k-points, 240-point k-mesh for the density of states): 67 min on 16 vCPUs (Intel Xeon).", "Together these used 63 vCPU-hours."]}}